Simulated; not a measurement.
{"formula": "Pd3SnTe", "space_group": "Pmmn", "property": "electric field gradients and quadrupole couplings", "method": {"name": "r²SCAN+rVV10", "program": "our DFT code", "known_error": "In our tests on 74 crystals, 83 quadrupole couplings of various elements lay typically 10% from the measured ones, and within 25% four times in five, though small ones can be far off."}, "notes": ["The gradients are for atoms at rest. Vzz is the tensor's principal value of largest size. A coupling is the size of eQVzz/h, for the isotope's tabulated quadrupole moment Q (Stone, IAEA, INDC(NDS)-0833, 2021). A site's number counts its element's sites in the structure's order.", "Spin–orbit coupling is left out, which can move the gradients at and beside Sn and Te. In our tests it moved some heavy elements' by next to nothing, and Bi's in Bi₂Se₃ by over half."], "caution": "Some of these results are doubtful; see the notes after them.", "structure": {"origin_choice": 2, "cell": {"a": 3.399, "b": 3.56, "c": 15.604}, "sites": [["Pd", "2a", 0.25, 0.25, 0.0476], ["Pd", "2a", 0.25, 0.25, 0.2252], ["Pd", "2a", 0.25, 0.25, 0.6792], ["Sn", "2a", 0.25, 0.25, 0.8673], ["Te", "2a", 0.25, 0.25, 0.3953]], "relaxed_in": "r²SCAN+rVV10", "starting_structure": "a calculated one from the Alexandria database"}, "values": {"sites": {"Pd1": {"Vzz_1e21_V_per_m2": -5.3, "asymmetry": 0.11, "Vzz_axis": "along c (along its bonds to Pd and Sn)", "isotope": "105Pd", "quadrupole_coupling_size_MHz": 84.6, "highest_NQR_line_MHz": 25.3}, "Pd2": {"Vzz_1e21_V_per_m2": -4.54, "asymmetry": 0.11, "Vzz_axis": "along c (along its bonds to Pd and Te)", "isotope": "105Pd", "quadrupole_coupling_size_MHz": 72.4, "highest_NQR_line_MHz": 21.7}, "Pd3": {"Vzz_1e21_V_per_m2": -3.09, "asymmetry": 0.0, "Vzz_axis": "along c (towards a neighbouring Sn)", "isotope": "105Pd", "quadrupole_coupling_size_MHz": 49.2, "highest_NQR_line_MHz": 14.8}, "Sn": {"Vzz_1e21_V_per_m2": -6.96, "asymmetry": 0.32}, "Te": {"Vzz_1e21_V_per_m2": -17.6, "asymmetry": 0.35}}}, "ground_state": {"method": "r²SCAN+rVV10", "program": "our DFT code", "energy_above_hull_meV_per_atom": 76, "magnetic_order": "none"}, "notes_on_the_results": {"notes": ["By Löwdin's projections, Pd1's d orbitals hold 9.40 electrons, and dxy + dx²−y² − (dxz + dyz)/2 − dz² is 0.00, with z along the axis of Vzz; Pd2's d orbitals hold 9.40 electrons, and dxy + dx²−y² − (dxz + dyz)/2 − dz² is +0.07, with z along the axis of Vzz; Pd3's d orbitals hold 9.34 electrons, and dxy + dx²−y² − (dxz + dyz)/2 − dz² is −0.12, with z along the axis of Vzz. These counts move charge from anions to cations, so they compare only between sites with like neighbours, and to about 0.03 electron. A positive imbalance makes Vzz more positive, but uneven p orbitals, which aren't counted, often outweigh it.", "The gradient at Pd1, Pd2 and Pd3 is what is left of large parts that cancel. In our repeats of gradients over 0.3 × 10²¹ V/m² that passed our other checks, our DFT code's and VASP's sizes differed by over a quarter at 3 of 36 sites of Pd and 12 of 55 of Pt.", "At Sn and Te, a coarser mesh of k-points may change the gradient by up to a quarter, or by 0.04 × 10²¹ V/m² where it is small.", "The remaining notes are on the crystal's structure and ground state.", "The crystal's relaxation began in space group P2_1/m with 10 atoms in the primitive cell, and ended within 0.03 Å of the higher symmetry of space group Pmmn."]}, "run_times": {"this_property": ["Our DFT code, r²SCAN+rVV10 single point with electric field gradients, 2 runs (10 atoms): 27 s (936 k-points) and 91 s (2,160 k-points) on 16 vCPUs (Intel Xeon).", "Our DFT code, r²SCAN+rVV10 single point (10 atoms, 448 k-points): 24 s on 16 vCPUs (Intel Xeon).", "Together these used 38 vCPU-minutes."]}}